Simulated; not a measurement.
{"formula": "Sr2GaNbO6", "space_group": "I4/m", "property": "point defect", "of": {"defect": "Fe on Nb's site"}, "method": {"name": "r²SCAN supercell at one k-point, searched from several starting structures in PBEsol, relaxed in VASP, given its energies by single points in our DFT code, corrected for its size, and set against HSE06's band edges", "program": "VASP 6.6.1 for the supercells' structures, with our DFT code for their energies, our DFT code for the band edges and the permittivity, and pydefect 0.10.1 for the correction", "known_error": "Twenty-nine levels of Ti to Cu, nearly all in tetrahedral semiconductors, were 0.2 eV from measured ones on average, but both in gaps of over 3.5 eV were 0.8 too high; formation energies were 0.5 eV off for Schottky and Frenkel pairs, nearly all in halides, and a like calculation of neutral oxygen vacancies was 0.8 eV off. All those tests but the oxygen vacancies' had VASP's energies for the supercells, and not our DFT code's. The cells weren't relaxed again in our DFT code, which would usually change the energies only slightly. A capture's relaxation and emission peak are more sensitive to that."}, "notes": ["Charges from +3 to −3 were calculated, in a supercell of 60 atoms whose images lie 9.6 Å apart. There, at one mean-value k-point, away from Γ, VASP relaxed 34 defect structures with PBEsol, and then, with r²SCAN, the best at each charge that the defect held. A relaxation stops, often at its first step in the second functional, once it is predicted to gain under 4 meV more in the first or 8 meV in the second, and that gain is counted. One that runs out of steps may have up to 50 meV left. The size correction (after Kumagai and Oba) uses a static permittivity of 28 to 31 by axis.", "The remaining notes are on the crystal's structure and ground state.", "In a wide-gap oxide of Ti, V, Nb, Ta, Mo or W, the gap in r²SCAN is typically 0 to 15% below the measured edge of absorption, by our tests."], "structure": {"cell": {"a": 5.562, "c": 7.929}, "sites": [["Sr", "4d", 0, 0.5, 0.25], ["Ga", "2a", 0, 0, 0], ["Nb", "2b", 0, 0, 0.5], ["O", "4e", 0, 0, 0.2501], ["O", "8h", 0.2218, 0.2779, 0]], "relaxed_in": "r²SCAN", "starting_structure": "a calculated one from the Materials Cloud three-dimensional crystals database, as copied in the data set Massive Atomic Diversity"}, "values": {"host_band_gap_eV": 4.96, "stable_charges": [2, 1, 0, -1, -2, -3], "further_charges_may_be_stable": true, "transition_levels": [{"charges": "+2/+1", "above_valence_band_eV": 0.02, "below_conduction_band_eV": 4.93}, {"charges": "+1/0", "above_valence_band_eV": 0.85, "below_conduction_band_eV": 4.11}, {"charges": "0/-1", "above_valence_band_eV": 2.13, "below_conduction_band_eV": 2.83}, {"charges": "-1/-2", "above_valence_band_eV": 2.21, "below_conduction_band_eV": 2.75}, {"charges": "-2/-3", "above_valence_band_eV": 4.46, "below_conduction_band_eV": 0.5}], "formation_energy_with_fermi_level_at_valence_band_top_eV": {"+3": 0.03, "+2": -0.14, "+1": -0.12, "0": 0.73, "-1": 2.86, "-2": 5.07, "-3": 9.53}, "formation_energy_with_fermi_level_in_mid_gap_eV": 0.12, "growth_for_these_energies": {"favours_the_defect": "most", "chemical_potentials_from_elements_at_0_K_eV": {"Fe": -2.91, "Nb": -8.92}, "in_equilibrium_with": ["O₂ gas at 1000 K and 1 bar", "solid Sr₃Ga₄O₉ from the Materials Project", "solid Sr₄Fe₃O₁₀ from Alexandria", "solid Sr₄Fe₄O₁₁ from the Materials Project"]}, "unpaired_electrons": {"+2": null, "+1": 4, "0": 3, "-1": 4, "-2": 5, "-3": 4}, "capture_of_a_carrier": {"charge_before": -1, "captures": "electron", "zero_phonon_line_eV": 2.75, "relaxation_energy_eV": 1.11, "mean_phonon_energy_meV": 75, "huang_rhys_factor": 14.9, "classical_barrier_to_nonradiative_capture_eV": 0.6, "emission_peak_if_radiative_eV": 1.64, "emission_width_at_300_K_eV": 0.72}}, "ground_state": {"method": "r²SCAN", "program": "our DFT code", "energy_above_hull_meV_per_atom": 0, "magnetic_order": "none"}, "notes_on_the_results": {"notes": ["Aligned by the mean electrostatic potential, HSE06's valence-band top lies 0.75 eV below r²SCAN's, and its conduction-band bottom 0.35 eV above r²SCAN's, whose gap is 3.86 eV with the supercell's settings. Unless it is said below, a deep level stays put while those edges move, so its depth changes by that edge's shift.", "The formation energies and levels are from single points in our DFT code with r²SCAN, at the same k-point, on the structures that VASP relaxed: the perfect cell's and the defect's at charges of +3, +2, +1, 0, −1, −2 and −3. The elements' energies are our DFT code's too, as the chemical potentials are. The structures, the spins, the orbitals that decide which states count and the relaxation that follows a capture are VASP's. So are r²SCAN's own gap and band edges above, and the energy by which the perfect crystal traps a carrier, which therefore compares only roughly with the energies here.", "At a charge of −3, with four unpaired electrons and 87% of the atoms' spin on one Fe, it has 6 O at 2.06 to 2.09 Å, where Nb had 6 O at 1.98 Å. At a charge of −2, with five unpaired electrons and 83% of the atoms' spin on one Fe, it has 6 O at 2.02 Å, where Nb had 6 O at 1.98 Å. At a charge of −1, with four unpaired electrons and 86% of the atoms' spin on one Fe, it has 6 O at 1.86 to 2.03 Å, where Nb had 6 O at 1.98 Å. At a charge of 0, with three unpaired electrons and 89% of the atoms' spin on one Fe, it has 6 O at 1.87 to 1.90 Å, where Nb had 6 O at 1.98 Å. At a charge of +1, with four unpaired electrons and 67% of the atoms' spin on one Fe, it has 6 O at 1.87 Å, where Nb had 6 O at 1.98 Å.", "At a charge of +3 it or the atoms near it can rearrange, but the best such structure that was found misses being stable by 0.17 eV where it comes nearest: it has 6 O at 1.71 to 1.92 Å, where Nb had 6 O at 1.98 Å, and lies 0.3 Å off the site, and two O have formed a bond of 1.50 Å.", "At a charge of −1 the defect can capture an electron from the conduction-band bottom, which frees 2.75 eV. The atoms then move, by 2.8 amu^½ Å in mass-weighted distance, and give 1.11 eV to phonons, so the emission peaks at 1.64 eV. Of that relaxation, 0.43 eV is the correction for the cell's size, mostly for the ions' polarisation beyond it. The motion and its forces are only those within the cell. By the forces that set off that motion, the phonons' mean energy is 75 meV, and so the Huang–Rhys factor is 15. That makes the band 0.68 eV wide at half its height in the cold, and 0.72 eV at 300 K. The two states' parabolas cross 0.60 eV up, which is the classical barrier to capture without light. Any error in HSE06's gap passes into these energies. Stiff modes rule the phonons' mean energy, so the Huang–Rhys factor is a lower bound. This isn't the light of a transition within Fe's own d or f shells, which wasn't calculated. The electron is taken from its band's edge, though by this method it first traps itself in this crystal, by 0.55 eV, which would lower the zero-phonon line by as much. In our tests in GaN, this method's emission peaks were 0.15 to 0.9 eV too low.", "Where Fe has a partly filled d or f shell, its levels are less sure, since r²SCAN misplaces such a shell. The spin isn't settled, since with five unpaired electrons the charge of +2 lies only about 0.13 eV higher than with one. At a charge of +3 a state with four unpaired electrons lay lowest in PBEsol, but had some of its charge in a band. So the one that was kept, with no unpaired electrons, may be an excited state, and that charge more stable than it seems. That near the valence-band top, and at so high a charge, (+2/+1) may not lie in the gap at all, given the error of the correction for the cell's size.", "O₂ is taken as no richer than at 1000 K and 1 bar, and all else is at 0 K. With the Fermi level less than 0.12 eV above the valence-band top, or less than 2.42 eV below the conduction-band bottom, its energy is below zero, so it would form until it had pushed the Fermi level back.", "The level (+2/+1) lies inside r²SCAN's own valence band, and would leave the gap if it moved with that edge to HSE06's. By this method, the last hole at a charge of +2 is bound hardly more deeply, if at all, than one that traps itself in the perfect crystal, which gains 0.39 eV with its self-interaction avoided. So it may belong or pass to the host, and that charge may not be stable. By this method, the last electron at a charge of −3 is bound hardly more deeply, if at all, than one that traps itself in the perfect crystal, which gains 0.55 eV with its self-interaction avoided. So it may belong or pass to the host, and that charge may not be stable. The charge −1 is stable by only 0.04 eV, which is within this method's error, so it may not be stable at all. Its structure at a charge of +2 isn't described here, and may differ by bonds that are broken or made. Only the nearest neighbours are listed, so longer bonds may be left out. In such a compound of Nb, HSE06's gap may be too wide as well as too narrow, and the levels' depths err with it. The edges' error also passes into the formation energies of charged states, and of those with a shallow or localised carrier."]}, "run_times": {"this_property": ["Our DFT code, r²SCAN single point, 9 runs: from 7 s (10 atoms, 4×4×4 k-mesh) to 2.5 min (60 atoms, 1 k-point, spin-polarised, charged cell) on 4 vCPUs, summing to 11 min.", "Our DFT code, HSE06 single point with band energies (10 atoms, 4×4×4 k-mesh, bands at 4 k-points): 27 s on 16 vCPUs (AMD EPYC).", "Our DFT code, r²SCAN single point with band energies (10 atoms, 6×6×6 k-mesh, bands at 4 k-points): 10 s on 4 vCPUs (AMD EPYC).", "Our DFT code, r²SCAN DFPT Γ-point phonons, permittivity and Born charges with their ground state (10 atoms, 4×4×4 k-mesh, further k-points of its own for the field's response): 14 s on 16 vCPUs (AMD EPYC).", "pydefect, finite-size charge corrections, 40 runs: 1 to 3 s each on 4 vCPUs, summing to 82 s.", "Its runs, timed or not, include those on the perfect crystal, and any on an element, but not those behind its hull of competing phases."]}}